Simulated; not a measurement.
{"material": "β-Al₀.₅In₀.₂₅Ga₁.₂₅O₃/β-Al₀.₇₅Ga₁.₂₅O₃ on β-Ga₂O₃(001)", "family": "junctions of β-Ga₂O₃'s alloys", "design": {"substrate": "beta-Ga2O3", "face": "001", "first": "beta-Al0.5In0.25Ga1.25O3", "second": "beta-Al0.75Ga1.25O3"}, "junction": "β-Al₀.₅In₀.₂₅Ga₁.₂₅O₃/β-Al₀.₇₅Ga₁.₂₅O₃ on β-Ga₂O₃(001)", "structure": "β-gallia", "substrate": "β-Ga₂O₃", "face": "(001)", "method": {"program": "dft", "version": "0.2.0 for most permittivities and relaxations of superlattices", "settings": "PAW at 520 eV. Each layer is relaxed in r²SCAN as a strained bulk crystal. Its band edges are those of a dielectric-dependent hybrid, which is PBE0 with its share of exact exchange set once to the inverse of the layer's electronic permittivity in r²SCAN. r²SCAN adds the shifts from a finer k-mesh and from spin–orbit coupling. The potentials at the atoms of an r²SCAN superlattice line up the two layers, whose middles are held while the interfaces relax, and the barriers are the mean of its two interfaces'."}, "check_against_measurements": {"summary": "The barrier for electrons was compared with 10 measured junctions of β-(Al,Ga)₂O₃ on β-Ga₂O₃ (Bhuiyan et al., 2020, 2021 and 2023; Wakabayashi et al., 2018), each a valence offset from photoemission plus measured gaps, with up to 52% Al, which was rounded to eighths. Its mean error was 0.07 eV in a value and 0.12 eV in a change between two junctions, but nine of the ten come from one laboratory and are uncertain by 0.15 to 0.2 eV, and four are on (100), which isn't offered here since its calculated value depends by up to 0.2 eV on where the alloy's cell is cut. The barrier for holes, on which the type of alignment rests, failed its check, and the face's effect, alloys with In or more Al, other substrates and the gaps are unchecked.", "properties": {"barrier for electrons": {"bar": "met", "least_change_taken_as_resolved": "0.2 eV"}}, "failed": {"barrier for holes": "an error in a change of 0.133 eV, against a bar of 0.06 and 0.125 for predicting no change"}}, "warnings": "An alloy is one small ordered cell, the interfaces are undoped, and the atoms don't vibrate. Whether a layer could be grown, or would relax its strain, separate or take another structure, is untested.", "definitions": "The barrier for electrons is the second layer's conduction edge less the first's, and that for holes is the first's valence edge less the second's. Of the four methods, the last is the result, and the only one that the check against measurements speaks of. The substrate only sets the lattice in the plane. Strain is positive under tension, against a lattice that in an alloy is interpolated linearly between calculated ones.", "barriers_from_the_first_layer_into_the_second_eV": {"r²SCAN": {"electrons": 0.4, "holes": 0.015}, "HSE06": {"electrons": 0.409, "holes": 0.032}, "dielectric-dependent hybrid": {"electrons": 0.453, "holes": 0.103}, "that hybrid with spin–orbit coupling": {"electrons": 0.452, "holes": 0.103}}, "calculated_alignment": "straddling (type I)", "layers": [{"material": "β-Al₀.₅In₀.₂₅Ga₁.₂₅O₃", "is_an_ordered_model_of_an_alloy": true, "strains_along_the_cell_vectors_in_the_plane_percent": [-0.57, -0.49], "principal_strains_in_the_plane_percent": [-0.57, -0.49], "strain_along_the_growth_percent": 0.54, "mean_bonds_A": {"In–O": 2.132, "Al–O": 1.954, "Ga–O": 1.995, "Ga–O in tetrahedra": 1.845}, "electronic_permittivity_r2scan": 3.6, "share_of_exact_exchange": 0.278, "orbitals_of_the_edges_r2scan": {"valence": {"O 2p": 0.982, "Ga 3d": 0.009}, "conduction": {"O 2s": 0.294, "O 2p": 0.065, "In 5s": 0.137, "Al 3s": 0.076, "Ga 4s": 0.414, "Ga 4p": 0.009}}, "gap_eV": {"r²SCAN": 3.051, "HSE06": 4.152, "dielectric-dependent hybrid": 5.158, "that hybrid with spin–orbit coupling": 5.159}, "structure_before_relaxing_A": {"symbols": ["O", "O", "O", "O", "O", "O", "O", "O", "O", "O", "O", "O", "In", "Al", "Ga", "Al", "Ga", "Ga", "Ga", "Ga"], "cell": [[12.254, 0.0, 0.0], [0.0, 3.039, 0.0], [-1.350097, 0.0, 5.674144]], "positions": [[1.873399, 0.0, 0.624156], [8.000399, 1.5195, 0.624156], [5.731009, 0.0, 1.458255], [11.858009, 1.5195, 1.458255], [9.544065, 0.0, 2.479601], [3.417065, 1.5195, 2.479601], [1.359837, 0.0, 3.194543], [7.486837, 1.5195, 3.194543], [5.172894, 0.0, 4.215889], [-0.954106, 1.5195, 4.215889], [9.030503, 0.0, 5.049988], [2.903503, 1.5195, 5.049988], [7.663709, 0.0, 1.781681], [1.536709, 1.5195, 1.781681], [3.240193, 0.0, 3.892463], [9.367193, 1.5195, 3.892463], [10.87437, 0.0, 1.163199], [4.74737, 1.5195, 1.163199], [0.029533, 0.0, 4.510944], [6.156533, 1.5195, 4.510944]]}, "structure_after_relaxing_A": {"symbols": ["O", "O", "O", "O", "O", "O", "O", "O", "O", "O", "O", "O", "In", "Al", "Ga", "Al", "Ga", "Ga", "Ga", "Ga"], "cell": [[12.254, 0.0, 0.0], [0.0, 3.039, 0.0], [-1.357495, 0.0, 5.686723]], "positions": [[1.833737, -0.0, 0.675448], [8.086877, 1.5195, 0.486516], [5.567085, -0.0, 1.373187], [11.932303, 1.5195, 1.487294], [9.687094, 0.0, 2.614732], [3.297608, 1.5195, 2.429981], [1.309746, -0.0, 3.155807], [7.592457, 1.5195, 3.369727], [5.117476, -0.0, 4.146553], [-0.941034, 1.5195, 4.277917], [9.189158, 0.0, 5.091398], [2.829021, 1.5195, 4.983509], [7.647793, 0.0, 1.826284], [1.483876, 1.5195, 1.797271], [3.184284, -0.0, 3.826205], [9.480741, 1.5195, 3.991919], [10.934995, -0.0, 1.208879], [4.576566, 1.5195, 1.082319], [0.049668, -0.0, 4.56058], [6.105603, 1.5195, 4.481702]]}}, {"material": "β-Al₀.₇₅Ga₁.₂₅O₃", "is_an_ordered_model_of_an_alloy": true, "strains_along_the_cell_vectors_in_the_plane_percent": [1.39, 1.6], "principal_strains_in_the_plane_percent": [1.39, 1.6], "strain_along_the_growth_percent": -0.91, "mean_bonds_A": {"Al–O": 1.951, "Ga–O": 2.001, "Ga–O in tetrahedra": 1.852}, "electronic_permittivity_r2scan": 3.47, "share_of_exact_exchange": 0.288, "orbitals_of_the_edges_r2scan": {"valence": {"O 2p": 0.985, "Ga 3d": 0.01}, "conduction": {"O 2s": 0.305, "O 2p": 0.051, "Al 3s": 0.136, "Ga 4s": 0.499, "Ga 4p": 0.007}}, "gap_eV": {"r²SCAN": 3.466, "HSE06": 4.593, "dielectric-dependent hybrid": 5.713, "that hybrid with spin–orbit coupling": 5.714}, "structure_before_relaxing_A": {"symbols": ["O", "O", "O", "O", "O", "O", "O", "O", "O", "O", "O", "O", "Al", "Al", "Al", "Ga", "Ga", "Ga", "Ga", "Ga"], "cell": [[12.254, 0.0, 0.0], [0.0, 3.039, 0.0], [-1.366191, 0.0, 5.520521]], "positions": [[1.871629, 0.0, 0.607257], [7.998629, 1.5195, 0.607257], [5.726873, 0.0, 1.418774], [11.853873, 1.5195, 1.418774], [9.537033, 0.0, 2.412468], [3.410033, 1.5195, 2.412468], [1.350777, 0.0, 3.108053], [7.477777, 1.5195, 3.108053], [5.160936, 0.0, 4.101747], [-0.966064, 1.5195, 4.101747], [9.01618, 0.0, 4.913264], [2.88918, 1.5195, 4.913264], [7.658656, 0.0, 1.733444], [1.531656, 1.5195, 1.733444], [3.229153, 0.0, 3.787077], [9.356153, 1.5195, 3.787077], [10.871071, 0.0, 1.131707], [4.744071, 1.5195, 1.131707], [0.016738, 0.0, 4.388814], [6.143738, 1.5195, 4.388814]]}, "structure_after_relaxing_A": {"symbols": ["O", "O", "O", "O", "O", "O", "O", "O", "O", "O", "O", "O", "Al", "Al", "Al", "Ga", "Ga", "Ga", "Ga", "Ga"], "cell": [[12.254, 0.0, 0.0], [0.0, 3.039, 0.0], [-1.423292, 0.0, 5.519195]], "positions": [[1.825313, -0.0, 0.659228], [7.900598, 1.5195, 0.622212], [5.755457, 0.0, 1.426624], [11.926111, 1.5195, 1.457805], [9.458773, -0.0, 2.363012], [3.350921, 1.5195, 2.402538], [1.378149, 0.0, 3.118482], [7.427922, 1.5195, 3.07997], [5.038963, -0.0, 4.065921], [-1.004961, 1.5195, 4.092087], [8.993868, 0.0, 4.934544], [2.890735, 1.5195, 4.872104], [7.610368, -0.0, 1.720552], [1.530767, 1.5195, 1.757327], [3.196679, 0.0, 3.770167], [9.319588, 1.5195, 3.781582], [10.911313, 0.0, 1.178466], [4.745164, 1.5195, 1.137482], [-0.000288, 0.0, 4.392898], [6.051638, 1.5195, 4.358943]]}}], "superlattice": {"thicknesses_A": {"β-Al₀.₅In₀.₂₅Ga₁.₂₅O₃": 14.2, "β-Al₀.₇₅Ga₁.₂₅O₃": 13.8}, "atoms_held": [1, 4, 7, 10, 13, 16, 19, 21, 23, 25, 26, 28, 31, 34, 37, 39, 41, 44, 46, 48, 51, 53, 54, 56, 58, 60, 63, 66, 69, 72, 75, 78, 80, 82, 85, 88, 91, 93, 95, 98], "structure_before_relaxing_A": {"symbols": ["O", "O", "O", "O", "O", "O", "O", "O", "O", "O", "O", "O", "O", "O", "O", "O", "O", "O", "O", "O", "O", "O", "O", "O", "O", "O", "O", "O", "O", "O", "In", "In", "In", "Al", "Al", "Al", "Ga", "Ga", "Al", "Al", "Ga", "Ga", "Ga", "Ga", "Ga", "Ga", "Ga", "Ga", "Ga", "Ga", "O", "O", "O", "O", "O", "O", "O", "O", "O", "O", "O", "O", "O", "O", "O", "O", "O", "O", "O", "O", "O", "O", "O", "O", "O", "O", "O", "O", "O", "O", "Al", "Al", "Al", "Al", "Al", "Al", "Al", "Ga", "Ga", "Ga", "Ga", "Ga", "Ga", "Ga", "Ga", "Ga", "Ga", "Ga", "Ga", "Ga"], "cell": [[12.254, 0.0, 0.0], [0.0, 3.039, 0.0], [5.302032, 0.0, 28.014795]], "positions": [[1.833737, 0.0, 0.675448], [12.730242, 0.0, 6.362171], [11.372747, 0.0, 12.048894], [8.086877, 1.5195, 0.486516], [6.729382, 1.5195, 6.173239], [5.371887, 1.5195, 11.859962], [5.567085, 0.0, 1.373187], [4.20959, 0.0, 7.05991], [2.852095, 0.0, 12.746633], [11.932303, 1.5195, 1.487294], [10.574808, 1.5195, 7.174017], [9.217313, 1.5195, 12.86074], [9.687094, 0.0, 2.614732], [8.329599, 0.0, 8.301455], [6.972104, 0.0, 13.988178], [3.297608, 1.5195, 2.429981], [1.940113, 1.5195, 8.116704], [12.836618, 1.5195, 13.803427], [1.309746, 0.0, 3.155807], [12.206251, 0.0, 8.84253], [7.592457, 1.5195, 3.369727], [6.234962, 1.5195, 9.05645], [5.117476, 0.0, 4.146553], [3.759981, 0.0, 9.833276], [11.312966, 1.5195, 4.277917], [9.955471, 1.5195, 9.96464], [9.189158, 0.0, 5.091398], [7.831663, 0.0, 10.778121], [2.829021, 1.5195, 4.983509], [13.725526, 1.5195, 10.670232], [7.647793, 0.0, 1.826284], [6.290298, 0.0, 7.513007], [4.932803, 0.0, 13.19973], [1.483876, 1.5195, 1.797271], [12.380381, 1.5195, 7.483994], [11.022886, 1.5195, 13.170717], [3.184284, 0.0, 3.826205], [1.826789, 0.0, 9.512928], [9.480741, 1.5195, 3.991919], [8.123246, 1.5195, 9.678642], [10.934995, 0.0, 1.208879], [9.5775, 0.0, 6.895602], [8.220005, 0.0, 12.582325], [4.576566, 1.5195, 1.082319], [3.219071, 1.5195, 6.769042], [14.115576, 1.5195, 12.455765], [12.303668, 0.0, 4.56058], [10.946173, 0.0, 10.247303], [6.105603, 1.5195, 4.481702], [4.748108, 1.5195, 10.168425], [9.97393, 0.0, 17.635633], [8.550638, 0.0, 23.154828], [3.795215, 1.5195, 17.598617], [14.625923, 1.5195, 23.117812], [13.904074, 0.0, 18.403029], [12.480782, 0.0, 23.922224], [7.820728, 1.5195, 18.43421], [6.397436, 1.5195, 23.953405], [5.35339, 0.0, 19.339417], [16.184098, 0.0, 24.858612], [11.499538, 1.5195, 19.378943], [10.076246, 1.5195, 24.898138], [10.950058, 0.0, 14.575692], [9.526766, 0.0, 20.094887], [8.103474, 0.0, 25.614082], [4.745831, 1.5195, 14.53718], [15.576539, 1.5195, 20.056375], [14.153247, 1.5195, 25.57557], [14.610872, 0.0, 15.523131], [13.18758, 0.0, 21.042326], [11.764288, 0.0, 26.561521], [8.566948, 1.5195, 15.549297], [7.143656, 1.5195, 21.068492], [5.720364, 1.5195, 26.587687], [6.311777, 0.0, 16.391754], [4.888485, 0.0, 21.910949], [15.719193, 0.0, 27.430144], [12.462644, 1.5195, 16.329314], [11.039352, 1.5195, 21.848509], [9.61606, 1.5195, 27.367704], [15.758985, 0.0, 18.696957], [14.335693, 0.0, 24.216152], [9.679384, 1.5195, 18.733732], [8.256092, 1.5195, 24.252927], [12.768588, 0.0, 15.227377], [11.345296, 0.0, 20.746572], [9.922004, 0.0, 26.265767], [6.637497, 1.5195, 15.238792], [5.214205, 1.5195, 20.757987], [16.044913, 1.5195, 26.277182], [6.80593, 0.0, 18.154871], [5.382638, 0.0, 23.674066], [12.893781, 1.5195, 18.113887], [11.470489, 1.5195, 23.633082], [9.571621, 0.0, 15.850108], [8.148329, 0.0, 21.369303], [6.725037, 0.0, 26.888498], [3.369547, 1.5195, 15.816153], [14.200255, 1.5195, 21.335348], [12.776963, 1.5195, 26.854543]]}, "structure_after_relaxing_A": {"symbols": ["O", "O", "O", "O", "O", "O", "O", "O", "O", "O", "O", "O", "O", "O", "O", "O", "O", "O", "O", "O", "O", "O", "O", "O", "O", "O", "O", "O", "O", "O", "In", "In", "In", "Al", "Al", "Al", "Ga", "Ga", "Al", "Al", "Ga", "Ga", "Ga", "Ga", "Ga", "Ga", "Ga", "Ga", "Ga", "Ga", "O", "O", "O", "O", "O", "O", "O", "O", "O", "O", "O", "O", "O", "O", "O", "O", "O", "O", "O", "O", "O", "O", "O", "O", "O", "O", "O", "O", "O", "O", "Al", "Al", "Al", "Al", "Al", "Al", "Al", "Ga", "Ga", "Ga", "Ga", "Ga", "Ga", "Ga", "Ga", "Ga", "Ga", "Ga", "Ga", "Ga"], "cell": [[12.254, 0.0, 0.0], [0.0, 3.039, 0.0], [5.302032, 0.0, 28.014795]], "positions": [[1.846998, -0.0, 0.701378], [12.730242, 0.0, 6.362171], [11.400789, 0.0, 12.046433], [8.088782, 1.5195, 0.456793], [6.729382, 1.5195, 6.173239], [5.357628, 1.5195, 11.84216], [5.568405, -0.0, 1.426343], [4.20959, 0.0, 7.05991], [2.80697, 0.0, 12.705168], [11.945869, 1.5195, 1.484901], [10.574808, 1.5195, 7.174017], [9.250277, 1.5195, 12.861212], [9.684772, -0.0, 2.623923], [8.329599, 0.0, 8.301455], [6.936378, 0.0, 13.884558], [3.303863, 1.5195, 2.442261], [1.940113, 1.5195, 8.116704], [12.845918, 1.5195, 13.844234], [1.311189, -0.0, 3.162796], [12.206251, 0.0, 8.84253], [7.591971, 1.5195, 3.361621], [6.234962, 1.5195, 9.05645], [5.114427, -0.0, 4.17025], [3.759981, 0.0, 9.833276], [11.311191, 1.5195, 4.272706], [9.955471, 1.5195, 9.96464], [9.189158, 0.0, 5.091398], [7.838724, 0.0, 10.768618], [2.829021, 1.5195, 4.983509], [13.702783, 1.5195, 10.65902], [7.655957, 0.0, 1.800937], [6.290298, 0.0, 7.513007], [4.868614, 0.0, 13.158821], [1.496479, 1.5195, 1.820422], [12.380381, 1.5195, 7.483994], [11.062491, 1.5195, 13.171235], [3.194004, -0.0, 3.833109], [1.826789, 0.0, 9.512928], [9.470046, 1.5195, 3.995627], [8.123246, 1.5195, 9.678642], [10.943491, -0.0, 1.246722], [9.5775, 0.0, 6.895602], [8.248865, 0.0, 12.554493], [4.593606, 1.5195, 1.098135], [3.219071, 1.5195, 6.769042], [14.074164, 1.5195, 12.449076], [12.303668, 0.0, 4.56058], [10.952567, 0.0, 10.242873], [6.105603, 1.5195, 4.481702], [4.743289, 1.5195, 10.154551], [9.993499, -0.0, 17.647419], [8.550638, 0.0, 23.154828], [3.77771, 1.5195, 17.609463], [14.625923, 1.5195, 23.117812], [13.904074, 0.0, 18.403029], [12.483803, -0.0, 23.93551], [7.820728, 1.5195, 18.43421], [6.392825, 1.5195, 23.941958], [5.35339, 0.0, 19.339417], [16.195116, -0.0, 24.875699], [11.499538, 1.5195, 19.378943], [10.068425, 1.5195, 24.885699], [10.925419, 0.0, 14.539325], [9.526766, 0.0, 20.094887], [8.084329, 0.0, 25.598607], [4.750815, 1.5195, 14.689276], [15.576539, 1.5195, 20.056375], [14.170802, 1.5195, 25.558545], [14.577492, 0.0, 15.47885], [13.18758, 0.0, 21.042326], [11.725763, -0.0, 26.560517], [8.622587, 1.5195, 15.583036], [7.143656, 1.5195, 21.068492], [5.746076, 1.5195, 26.603075], [6.359535, 0.0, 16.408534], [4.888485, 0.0, 21.910949], [15.77429, -0.0, 27.475881], [12.448105, 1.5195, 16.317829], [11.039352, 1.5195, 21.848509], [9.550479, 1.5195, 27.323698], [15.758985, 0.0, 18.696957], [14.358338, 0.0, 24.218052], [9.679384, 1.5195, 18.733732], [8.239194, 1.5195, 24.248983], [12.727309, 0.0, 15.194684], [11.345296, 0.0, 20.746572], [9.889032, 0.0, 26.236231], [6.722315, 1.5195, 15.276956], [5.214205, 1.5195, 20.757987], [16.063478, 1.5195, 26.321462], [6.813418, -0.0, 18.17075], [5.382638, 0.0, 23.674066], [12.884515, 1.5195, 18.108902], [11.470489, 1.5195, 23.633082], [9.60422, 0.0, 15.859143], [8.148329, 0.0, 21.369303], [6.739625, -0.0, 26.924692], [3.30245, 1.5195, 15.853893], [14.200255, 1.5195, 21.335348], [12.757375, 1.5195, 26.771335]]}}, "run_times": ["r²SCAN relaxation of a strained layer in the DFT code, 2 runs (20 atoms): 33 to 44 s each on 16 vCPUs (AMD EPYC).", "r²SCAN bands and permittivity of a strained layer in the DFT code, 2 runs (20 atoms): 68 to 156 s each on 16 vCPUs (AMD EPYC).", "r²SCAN, HSE06, dielectric-dependent hybrid and spin–orbit levels of a strained layer in the DFT code, 2 runs (20 atoms): 65 to 87 s each on 16 vCPUs (AMD EPYC).", "r²SCAN relaxation of the superlattice (100 atoms): 100 s on 16 vCPUs (Intel Xeon)."]}